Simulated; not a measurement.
{"formula": "CaPt3P", "space_group": "P4/nmm", "property": "optical response and colour of a metal", "method": {"name": "r²SCAN", "program": "our DFT code", "known_error": "In our tests on 21 metals, its reflectance near 633 nm missed the measured one by 4 percentage points in the median, but by 19 to 28 in copper, TiN and AuAl₂, and in an earlier test by 38 in VN."}, "notes": ["The spectrum is that of independent particles, without local fields or spin–orbit coupling. The free electrons' damping isn't calculated, but taken as 0.1 eV. The transitions between bands are smeared by 0.1 eV, and their lifetimes, which would smooth peaks and dips, are left out.", "A reflectance is a flat surface's at normal incidence, and the colour is that of its mirror reflection in daylight. They and ε are means over polarisations. The film is free-standing and has that mean ε, and the sunlight is AM1.5G. The sphere is far smaller than the wavelength, and a value for a range is a mean over photon energy.", "The lowest plasmon is taken as the first energy at which ε₁ rises through zero with an ε₂ under 2, or under 5 if that zero is sharp. The strongest peak of energy loss can lie far higher. Over 8 eV ε₁ often grazes zero, so the plasmon can be many eV wide, and another zero could have counted. Its energy hasn't been tested against measurement."], "structure": {"origin_choice": 2, "cell": {"a": 5.692, "c": 5.431}, "sites": [["Ca", "2a", 0.75, 0.25, 0], ["Pt", "2c", 0.25, 0.25, 0.1369], ["Pt", "4e", 0, 0, 0.5], ["P", "2c", 0.25, 0.25, 0.7318]], "relaxed_in": "r²SCAN", "starting_structure": "a calculated one from the Materials Cloud three-dimensional crystals database, as copied in the data set Massive Atomic Diversity"}, "values": {"unscreened_plasma_energy_of_free_electrons_eV": 3.68, "least_unscreened_plasma_energy_over_polarisations_eV": 3.39, "polarisation_of_plasmon_and_onset": "along c", "lowest_plasmon_eV": 13.69, "interband_onset_eV": null, "reflectance_percent": {"450 nm": 55, "550 nm": 55, "633 nm": 58, "650 nm": 58}, "permittivity_at_633_nm": {"ε1": -0.42, "ε2": 25}, "interband_ε2": {"0.5 eV": 22, "0.75 eV": 30, "1 eV": 26, "1.25 eV": 26, "1.5 eV": 28, "2 eV": 24, "3 eV": 12, "5 eV": 5.6}, "plasmonic_quality_−ε1/ε2_at_633_nm": 0.02, "colour_CIELAB": {"L*": 80, "a*": 1, "b*": 0, "C*": 1}, "sunlight_absorbed_by_an_opaque_piece_percent": 44, "daylight_through_a_10_nm_film_percent": 21, "width_of_hyperbolic_range_eV": 0.0, "absorption_of_a_small_sphere_in_water_um2_per_um3": {"400 to 700 nm": 15, "700 to 1350 nm": 4.4}, "mean_interband_ε2_from_800_to_2500_nm": 27}, "ground_state": {"method": "r²SCAN", "program": "our DFT code", "energy_above_hull_meV_per_atom": 0, "magnetic_order": "none"}, "notes_on_the_results": {"notes": ["The free electrons' plasma energy is 3.68 eV (3.4 across c and 4.2 along c). The plasmon is given for light polarised along c, where the crystal conducts best. That polarisation's ε₁ first rises through zero at 0.60 eV, but with an ε₂ of 24 that is too damped to count as a plasmon. The lowest zero that is sharp, or has little loss, is the plasmon at 13.69 eV.", "Up to 8 eV, the mean ε₂ of the transitions between bands has local peaks of 30 at 0.8 eV and 29 at 1.6 eV. For light polarised along c, the ε₂ of the transitions between bands is already over 1 at 0.3 eV, the lowest energy that is looked at, so no onset is given. A clear window, in which it stays under 1 just above the plasmon, is looked for only where the plasmon lies under 5 eV.", "At 633 nm, by axis, ε is 3.8 + 23i across c and −8.9 + 28i along c. Depending on the polarisation, it reflects 54% across c and 65% along c, a contrast of 11 points.", "The absorption of a small sphere of it in water has no strong, clear peak between 0.5 and 5 eV, but rises to 65 μm² per μm³ by 5 eV. The sphere's plasmon needs ε₁ near −3.5 and a small ε₂.", "From 4.48 eV to 5.37 eV, ε₁ is negative for one polarisation and positive for another, and that is the widest of several such stretches. But to count as hyperbolic it has to be larger in size than ε₂ in both, and no such range is 0.05 eV wide. Within that stretch it comes nearest at 4.66 eV, where ε is −0.95 + 5.7i across c and 0.85 + 4.8i along c.", "The remaining notes are on the crystal's structure and ground state.", "An estimate puts this formula's other structure higher. It rests on a stored DFT result in VASP's r²SCAN, shifted by a fit to the scale of our DFT code's r²SCAN. Only the shift depends on a structure that a learned potential relaxed."]}, "run_times": {"this_property": ["Our DFT code, r²SCAN single point with independent-particle optics (10 atoms, 320 k-points, 93 empty bands): 33 min on 4 vCPUs (AMD EPYC)."]}}